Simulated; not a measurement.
{"formula": "RbYbFeSe3", "space_group": "Cmcm", "property": "magnetic ground state among collinear orders", "method": {"name": "r²SCAN+rVV10", "program": "dft", "known_error": "On compounds of Ce, Yb and the actinides in our tests, it told rightly whether a magnet has a net moment or is an antiferromagnet in 29 of 41, and gave moments to 30 of 43 that have no magnetic order. Its competing phases and elements may have used any of our builds. Put on one zero, their energies agreed within 0.13 meV per atom in nine of ten, but about one magnetic run in fifty ended in another state."}, "notes": ["The moments are spins alone, and a site's is that within a sphere whose radius is about 0.4 of its atom's shortest bond.", "A label such as Se2 counts that element's sites, in the structure's order.", "The values with spin–orbit coupling rest on a further run, with no atom moved and the spins started along c. All the others leave it out.", "r²SCAN binds trivalent Yb too weakly, by about 0.6 eV for each Yb atom beyond its usual error, and divalent YbCl₂ by 0.4, in our tests against measurement. It also puts Yb's filled 4f levels too high, which narrows the gap of a compound of divalent Yb or closes it.", "The ground state's band edges weren't searched for again with spin–orbit coupling, so its gap with that may be too wide. The ground state's two gaps alone don't show whether spin–orbit coupling has inverted the bands.", "r²SCAN's large moments can open a gap in a chalcogenide or pnictide of Fe, Co or Ni that is really a metal, as FeSe is, though a real gap may also be over twice as wide."], "caution": "Some of these results are doubtful; see the notes after them.", "structure": {"cell": {"a": 4.076, "b": 15.084, "c": 10.823}, "sites": [["Rb", "4c", 0, 0.26, 0.25], ["Yb", "4a", 0, 0, 0], ["Fe", "4c", 0, 0.5389, 0.25], ["Se", "4c", 0, 0.9446, 0.25], ["Se", "8f", 0, 0.3753, 0.5665]], "relaxed_in": "r²SCAN+rVV10", "starting_structure": "a calculated one from the Open Quantum Materials Database"}, "values": {"magnetic_order": "antiferromagnetic", "kind_of_order_is_decided_in_this_method": true, "net_moment_μB_per_formula_unit": 0.0, "site_moments_μB": {"Yb": [0.31, -0.31], "Fe": [3.4, -3.4], "Se2": [0.1, -0.1]}, "with_spin_orbit": {"sizes_of_spin_moments_μB": {"Yb": 0.25, "Fe": 3.38}}, "without_it_on_the_same_k_points": {"sizes_of_spin_moments_μB": {"Yb": 0.31, "Fe": 3.4}}, "list_of_orders": [{"order": "the ground state's order (spins opposed in all of the Fe–Fe pairs at 4.12 Å, none at 5.58 Å and all of the Yb–Yb pairs at 5.45 Å)", "energy_meV_per_magnetic_atom": -102}, {"order": "spins opposed in none of the Fe–Fe pairs at 4.12 Å, all at 5.58 Å and none of the Yb–Yb pairs at 5.45 Å", "energy_meV_per_magnetic_atom": -31}, {"order": "spins opposed in none of the Fe–Fe pairs at 4.12 Å, all at 5.58 Å and all of the Yb–Yb pairs at 5.45 Å", "energy_meV_per_magnetic_atom": -27}, {"order": "parallel spins (0.5 μB on Yb)", "energy_meV_per_magnetic_atom": 0}]}, "ground_state": {"method": "r²SCAN+rVV10", "program": "dft", "energy_above_hull_meV_per_atom": 27}, "notes_on_the_results": {"notes": ["By their coarse meshes of k-points, the list's energies can be several meV off.", "Spins are opposed in all of the Fe–Fe pairs at 4.08 Å and in none at 5.54 Å. The spins form alternating (110) layers, 3.9 Å apart.", "This is the lowest state found from 12 collinear starts. The list's distances and energies, per Fe, are from rougher runs with fewer k-points, on the structure relaxed from parallel spins. With the two compared states relaxed and with the full k-points, this state lies 119 meV per Fe below parallel spins. The list leaves out further states, from −23 up.", "In its magnetic order, a distortion shifts atoms by up to 0.02 Å, which is averaged out in the structure that is given."]}}